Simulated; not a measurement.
{"fragment": "NH3", "formula": "H3N", "covered_by": "NH*, 10 in the cell, or 9.8 a nm²", "face": "Ru(0001)", "about": "Part of a network of reactions for the thermal atomic layer deposition of Ru on itself. The slab was cut from the crystal at rev-vdW-DF2's lattice (a = 2.711, c = 4.276 Å), and is 6.4 Å thick, with its lowest 50% of atoms held. In rev-vdW-DF2's tests of this slab with Cl, CO and an adatom, a finer k-mesh than the energies' moved an energy of adsorption by up to 0.01 eV (0.5%), a wider cell (where the site was the same) by 0.01 eV (0.6%), and more held layers by 0.07 eV (3.3%), where the percentages are of those energies' mean size.", "method": "Plane-wave PAW DFT in our DFT code. rev-vdW-DF2 made the structures and vibrations, from starts that learned potentials proposed, and r²SCAN+rVV10, optB88-vdW and RPBE are single points on those structures. optB88-vdW is close kin to rev-vdW-DF2, so their agreement shows little. RPBE has no dispersion, so it binds large fragments too weakly, to the slab and to each other. A star marks what is adsorbed. Energies are electronic, with no zero-point energy unless they say so. PET-MAD ran with D3 dispersion. The slab is Ru64, with its lowest 32 atoms held, in a cell of 1.02 nm² by 25 Å, with a dipole correction. Its k-mesh is 2×2 shifted for structures and 3×3 shifted for energies, which are extrapolated from a Gaussian smearing of 0.2 eV. Each energy had a search for lower electronic states. rev-vdW-DF2's also tested for a magnet, and the other methods have spin only where it found one. In a bond or a structure the slab's atoms are marked (s) and the layer's (l), and z is from the slab's highest atom under the layer alone. Atoms count as bonded within 1.22 times the sum of their covalent radii plus 0.1 Å, and hollows of different stacking aren't told apart. Wavenumbers are with the slab held still, so by the reduced mass the stretch of a bond to one of its atoms is too low, by up to about half where that atom is much the lighter. The layer is held still too, so the stretch of a heavy atom's bond to one of its light atoms can be several times too low. The layer's copies are spectators, and whatever the equation names is added to them. Every structure has that same count, which stay whole on the slab but are arranged anew, and its energy is taken against the layer alone, as its own search arranged it, which needn't be the lowest way. What is added can squeeze the spectators into the rest of a small cell, which can cost more than on a wide face at this coverage. Only a metal atom that is added, bare or in a complex, may bond to spectators, and not if one of its ligands is their like. Any other bond to one counts as another species, and so as another step. Whether such a layer would form, or last at a process's temperature, isn't tested here.", "the_layer_alone_in_rev-vdW-DF2": {"copies_by_their_bonds": {"N to 3 Ru": 10}}, "known_errors": ["Against 9 binding energies of H, O and small molecules on Ru, Rh and Ir, derived from measurements, the mean absolute error was 0.33 eV (29% of the mean size) in rev-vdW-DF2, 0.49 (43%) in r²SCAN+rVV10, 0.33 (29%) in optB88-vdW and 0.29 (25%) in RPBE. In rev-vdW-DF2, all of them were too strong. RPBE's error is mostly that of NH₃ and two alkanes, which it binds too weakly or not at all. In rev-vdW-DF2, 7 differences between them of over 0.2 eV (0.61 on average) were 25% off, and 100% had the right sign. So rev-vdW-DF2 missed our pass mark (0.2 eV and 25%, with differences under 50% off and 85% right in sign). Trends between faces are barely tested. No measured case had a halogen, a precursor or a large ligand, or was on Mo or a compound.", "That check is of clean faces. Among spectators only two values were checked, water's binding among O on Ru and CO's barrier to burning among O on Rh (with 0.44 of a layer, against the measured 0.5), and the mean absolute error was 0.18 eV (20% of the mean size) in rev-vdW-DF2, 0.33 (37%) in r²SCAN+rVV10, 0.18 (21%) in optB88-vdW and 0.27 (30%) in RPBE. These are too few for a pass.", "A lower arrangement may exist. A fragment that is no step's reactant has seldom had such a start.", "Of 161 random states and tops on covered faces, a search twice as long from another seed found one lower by over 0.1 eV for 29 (18%), by 1.12 eV at most, and only a higher one for 25. It found one for 1 of the 2 that had none.", "In 14 random cases with no spin in the narrower cells, VASP's r²SCAN+rVV10 gave the saddles' heights over their two ends within 0.008 eV of this program's on average (1.0% of their mean size), and 0.04 eV at worst."], "search": "The learned potential PET-MAD relaxed 56 starts, and then 32 changes to the lowest. Another learned potential relaxed the lowest again. DFT relaxed 5 of the proposed structures.", "reaction": "NH3(g) → NH3*", "its_energy_eV": {"covered": {"rev-vdW-DF2": -0.51, "r²SCAN+rVV10": -0.71, "optB88-vdW": -0.52, "RPBE": 0.27, "range": "0.98 eV, 195% of their mean size (0.20 eV without RPBE)", "signs": "differ, but only by RPBE's"}, "clean": {"rev-vdW-DF2": -1.19, "r²SCAN+rVV10": -1.3, "optB88-vdW": -1.17, "RPBE": -0.64}}, "rise_from_the_clean_face_eV": {"rev-vdW-DF2": 0.68, "r²SCAN+rVV10": 0.59, "optB88-vdW": 0.65, "RPBE": 0.92, "range": "0.33 eV, 46% of their mean size (0.09 eV without RPBE)", "signs": "agree"}, "in_rev-vdW-DF2": {"bonded": "N to 1 Ru", "bonded_on_the_clean_face": "N to 1 Ru", "bonds_to_the_slab_Å": {"N1–Ru(s)": [2.21]}, "own_bonds_Å": {"N1–H2": 1.02, "N1–H3": 1.02, "N1–H4": 1.02}, "bader_charge_e": 0.1, "bader_charges_e": {"N1": -1.01, "H2": 0.37, "H3": 0.37, "H4": 0.37}, "work_function_eV": {"the_layer_alone": 2.71, "with_it": 2.35}, "wavenumbers_cm-1": "124 167 183 334 570 574 1019 1555 1556 3304 3438 3441", "to_the_nearest_spectators_Å": ["H3–N(l) 2.47", "N1–N(l) 3.07", "N1–N(l) 3.08"], "structure_Å": "N1 0.00 0.00 1.97; H2 0.85 0.48 2.29; H3 -0.01 -0.97 2.29; H4 -0.84 0.49 2.29; Ru(s) 0.00 0.04 -0.23; N(l) 0.00 -3.20 1.22; N(l) -2.58 -1.46 1.14; N(l) 2.58 -1.46 1.14"}, "run_times": ["a search for a fragment's layers with the learned potential PET-MAD (104 atoms): 1,012 s on 16 vCPUs (AMD EPYC).", "anneals by molecular dynamics, and relaxations with a learned potential, and not DFT (84 atoms): 112 s on one shared H100.", "relaxations with a learned potential, and not DFT, 2 runs (84 to 88 atoms): 1 to 2 s each on one shared H100.", "rev-vdW-DF2 relaxation of a slab in our DFT code, 10 runs (84 to 88 atoms): 34 to 197 s each on 16 vCPUs (AMD EPYC, Intel Xeon).", "rev-vdW-DF2 single point on a slab in our DFT code, with a search for lower electronic states, 4 runs (84 to 88 atoms): 19 to 237 s each on 16 vCPUs (AMD EPYC).", "a search for a fragment's poses with the learned potential PET-MAD (68 atoms): 71 s on 16 vCPUs (AMD EPYC).", "a search for a fragment's poses among spectators with the learned potential PET-MAD (88 atoms): 118 s on 16 vCPUs (AMD EPYC).", "r²SCAN+rVV10 single point on a slab in our DFT code, with a search for lower electronic states, 2 runs (84 to 88 atoms): 136 to 147 s each on 16 vCPUs (AMD EPYC).", "optB88-vdW single point on a slab in our DFT code, with a search for lower electronic states, 2 runs (84 to 88 atoms): 39 to 46 s each on 16 vCPUs (AMD EPYC).", "RPBE single point on a slab in our DFT code, with a search for lower electronic states, 2 runs (84 to 88 atoms): 41 to 45 s each on 16 vCPUs (AMD EPYC).", "rev-vdW-DF2 force constants of an adsorbate by finite differences in our DFT code (88 atoms): 425 s on 16 vCPUs (AMD EPYC)."]}